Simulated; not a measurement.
{"formula": "K5BrCl4", "space_group": "C2/m", "property": "relaxed structure and formation energy", "method": {"name": "r²SCAN+rVV10", "program": "dft"}, "notes": ["A learned potential took the relaxation's first steps, and DFT finished it. No distortion of lower symmetry was looked for, except any that an order of spins or orbitals brings, so the crystal may be unstable against one.", "The hull is built from a list of measured and predicted phases of these elements, in the same method. Most of those were relaxed by a learned potential and then loosely by DFT, which in a few left the potential's cell as it was.", "A label such as K1 counts that element's sites, in the structure's order.", "The formation energy is relative to bcc K, solid Br₂ and Cl₂ molecules.", "The gap of a halide in r²SCAN+rVV10 is typically 25 to 35% too narrow, by our tests."], "caution": "Some of these results are doubtful; see the notes after them.", "values": {"formation_energy_eV_per_atom": -2.224, "energy_above_hull_meV_per_atom": 3, "cohesive_energy_eV_per_atom": 3.36, "band_gap_eV": 5.37, "gap_is_direct": true, "least_direct_gap_eV": 5.37, "density_g_per_cm3": 2.22, "volume_Å3_per_atom": 31.2, "magnetic_order": "none", "dimensions_of_bonding": 3, "is_polar": false, "nearest_neighbours_Å": {"K–Cl": 3.1, "K–Br": 3.21}, "neighbours": {"K1": "6 Cl (4 at 3.13 and 2 at 3.14 Å) [KCl₆ octahedron]", "K2": "5 Cl (1 at 3.10 and 4 at 3.14 Å) and 1 Br at 3.21 Å [KCl₅Br octahedron]", "K3": "4 Cl (2 at 3.11, 1 at 3.14 and 1 at 3.16 Å) and 2 Br at 3.22 Å [KCl₄Br₂ octahedron]", "Br": "6 K (2 at 3.21 and 4 at 3.22 Å)", "Cl1": "6 K (2 at 3.11, 3 at 3.14 and 1 at 3.16 Å)", "Cl2": "6 K (1 at 3.10, 2 at 3.13 and 3 at 3.14 Å)"}, "lowest_mixture_of_other_formulas": [{"formula": "KCl", "space_group": "Fm-3m", "share_of_atoms": 0.8, "formation_energy_eV_per_atom": -2.288, "structure_is_from": "the Materials Project"}, {"formula": "KBr", "space_group": "Fm-3m", "share_of_atoms": 0.2, "formation_energy_eV_per_atom": -1.979, "structure_is_from": "the Materials Project"}], "energy_above_that_mixture_meV_per_atom": 3}, "structure": {"cell": {"a": 14.764, "b": 4.451, "c": 10.909, "beta": 119.49}, "sites": [["K", "2a", 0, 0, 0], ["K", "4i", 0.2023, 0, 0.8069], ["K", "4i", 0.3949, 0, 0.6044], ["Br", "2c", 0, 0, 0.5], ["Cl", "4i", 0.2016, 0, 0.2969], ["Cl", "4i", 0.4018, 0, 0.1001]], "relaxed_in": "r²SCAN+rVV10", "before_relaxation": {"source": "a calculated one from the Alexandria database", "space_group": "C2/m", "cell": {"a": 15.18, "b": 4.52, "c": 11.194, "beta": 119.8}, "sites": [["K", "2a", 0, 0, 0], ["K", "4i", 0.204, 0, 0.8102], ["K", "4i", 0.3938, 0, 0.6078], ["Br", "2c", 0, 0, 0.5], ["Cl", "4i", 0.203, 0, 0.2983], ["Cl", "4i", 0.4024, 0, 0.1016]]}}, "notes_on_the_results": {"notes": ["Another structure of this formula, one from the Materials Project in space group R-3m, lies 1 meV per atom below the crystal, which counts as a tie, and has nearly the same volume.", "No moments survive from a start with parallel spins.", "The band gap is direct, at Γ."], "on_the_method": {"known_error": "On compounds with a large volume per atom in our tests, it missed measured formation enthalpies by 0.06 eV per atom and volumes by 1.7% on average. Its competing phases and elements may have used any of our builds. Put on one zero, their energies agreed within 0.13 meV per atom in nine of ten, but about one magnetic run in fifty ended in another state."}}, "run_times": {"relaxation_and_ground_state": ["The learned potential PET-MAD, first guess at the structure, which DFT may not use (10 atoms): 11 s on 4 vCPUs (Intel Xeon).", "r²SCAN+rVV10 single point, 2 runs (10 atoms): 8 s (30 k-points, spin-polarised) and 8 s (120 k-points) on 4 vCPUs (AMD EPYC).", "r²SCAN+rVV10 relaxation (10 atoms, 30 k-points, 4 steps): 8 s on 16 vCPUs (Intel Xeon).", "r²SCAN+rVV10 single point with band energies (10 atoms, 30 k-points, bands at 89 k-points): 7 s on 16 vCPUs (AMD EPYC).", "r²SCAN+rVV10 single point with band energies (10 atoms, 30 k-points, bands at 5 k-points): 9 s on 4 vCPUs (Intel Xeon).", "Together these used 6.4 vCPU-minutes."]}}